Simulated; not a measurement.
{"formula": "WO2", "space_group": "P4_2/mnm", "property": "a calculation that gave no result", "of": {"calculation": "a search for hops corrected by DFT", "settings": {"ion": "O", "by": "vacancy", "directions": 1}}, "method": {"name": "a search for hops corrected by DFT, for the crystal as relaxed in r²SCAN+U (U = 3 eV on W)", "program": "UPET 0.3.1, and the DFT code"}, "notes": ["The remaining notes are on the crystal's structure and ground state.", "The magnetic orders were compared without spin–orbit coupling, which is strong on W, and can change which is lowest.", "r²SCAN+U can choose the wrong magnetic order, or give one to a crystal that really has none."], "caution": "The crystal's structure or ground state is in some doubt; see the notes after the results.", "structure": {"cell": {"a": 4.649, "c": 3.243}, "sites": [["W", "2a", 0, 0, 0], ["O", "4f", 0.3038, 0.3038, 0]], "relaxed_in": "r²SCAN+U (U = 3 eV on W)", "starting_structure": "a calculated one from the Materials Project"}, "ground_state": {"method": "r²SCAN+U", "program": "dft", "energy_above_hull_meV_per_atom": 0, "magnetic_order": "ferromagnetic"}, "notes_on_the_results": {"notes": ["No barrier is given for O by vacancies, since two of the vacancy's supercells ended in different magnetic states, whose atoms' moments, taken in order of size, differ by up to 0.6 μB. The search ran in the learned potential PET-OMat, in a supercell of 48 atoms that repeats every 9.2 Å, with the crystal's lattice held. The vacancy is neutral, since the crystal is a metal. Energies are counted from the vacancy's lowest form, and the potential's values, with the same correction for the cell's size, are in brackets. Those values and all of the potential's other figures below come from structures that the potential relaxed and DFT didn't. The hops calculated in r²SCAN+U are one of 2.88 Å, with its saddle at 2.09 eV (2.43); one of 3.36 Å in the ab plane, at 3.30 eV (2.77). The potential's own energies, on structures that it relaxed and DFT didn't, give 2.43 eV. Taken as they stand, DFT's give a path in all three directions at 2.09 eV, which includes −0.01 eV for the cell's size, from structures that the potential relaxed and DFT didn't. That figure fails a check, so it may be far off, and doesn't count as a value. In the supercell the potential has 2.44 eV for the saddle that limits its own easiest path, and on the same structures, with no atom moved, a second potential, MACE-MPA-0, has 1.49 eV.", "The remaining notes are on the crystal's structure and ground state.", "One compound that might be among its lowest competing phases, W₈O₂₁ (from the Materials Project, space group Pbam, with 116 atoms in its primitive cell), went uncalculated, so the energy above the hull may be too low.", "The lowest calculated mixture of competing phases rests on the fitted energy of W, with which that metal's compounds are usually off by 0.1 eV for each of its atoms, and seldom by over 0.3. Alloys and other metal-rich compounds of W are left out in r²SCAN+U, and one of them might lower the mixture.", "The gap depends on the magnetic order: on the k-points of the final runs in r²SCAN+U, an order with opposed spins at +19.4 meV per W has a gap of about 0.6 eV, where the given order has none.", "The crystal comes out as a metal with its U, which suits insulators: a U favours moments, and an order of charges or orbitals that would open a gap can be missed.", "A U works against bonds between atoms of Mo or W, and favours moments in their place: in our tests with r²SCAN, it removed the pairs of MoO₂'s measured structure, and took the real La₂Mo₂O₇ from 9 to 67 meV per atom above the hull. Here such atoms have moments and lie near enough to bond, so those moments, the structure and any gap may be false, and the crystal may seem more stable than it is."]}, "run_times": {"this_calculation": ["The learned potential PET-OMat, relaxations and nudged elastic bands for a vacancy's hops, then single points of the smaller cell in MACE-MPA-0 (47 atoms, at least 4 paths, minima and saddles relaxed again with 287 atoms): 3.0 min on 16 vCPUs (AMD EPYC).", "The learned potential PET-OMat, finite-difference Hessian to precondition DFT's steps, 3 runs (47 atoms): 28 to 29 s each on 4 vCPUs (AMD EPYC), summing to 86 s.", "r²SCAN+U single point, 13 runs (47 atoms, 5×5×5 k-mesh, spin-polarised): 2.1 to 15 min each on 16 vCPUs (AMD EPYC), summing to 55 min.", "Together these used 16 vCPU-hours."]}}